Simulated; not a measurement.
{"formula": "Cs3Pb2CdBr9", "space_group": "P-3m1", "property": "relaxed structure and formation energy", "method": {"name": "r²SCAN+rVV10", "program": "dft"}, "notes": ["A learned potential took the relaxation's first steps, and DFT finished it. No distortion of lower symmetry was looked for, except any that an order of spins or orbitals brings, so the crystal may be unstable against one.", "The values with spin–orbit coupling rest on a further run, with no atom moved. All the others leave it out. In our tests on four compounds of Pb, formation energies lay 0.12 eV per atom below measured enthalpies on average without the coupling, and 0.03 below with it.", "The hull is built from a list of measured and predicted phases of these elements, in the same method. Most of those were relaxed by a learned potential and then loosely by DFT, which in a few left the potential's cell as it was.", "Without spin–orbit coupling, which lowers free atoms of Tl, Pb, Bi and Po, the cohesive energy is too high.", "A label such as Cs1 counts that element's sites, in the structure's order.", "The formation energy is relative to bcc Cs, fcc Pb, hcp Cd and solid Br₂.", "Our list of phases has no other structure of this formula, so none was compared.", "Without spin–orbit coupling, the gap in r²SCAN+rVV10 of a halide of Tl or Pb is typically about 10% too narrow.", "With spin–orbit coupling a gap in r²SCAN+rVV10 is usually too narrow, so it needn't be nearer the real one than the gap without."], "structure": {"cell": {"a": 8.128, "c": 9.956}, "sites": [["Cs", "1a", 0, 0, 0], ["Cs", "2d", "1/3", "2/3", 0.3372], ["Pb", "2d", "1/3", "2/3", 0.8236], ["Cd", "1b", 0, 0, 0.5], ["Br", "3e", 0.5, 0, 0], ["Br", "6i", 0.1591, 0.8409, 0.6589]], "relaxed_in": "r²SCAN+rVV10", "before_relaxation": {"source": "a calculated one from the Alexandria database", "space_group": "P-3m1", "cell": {"a": 8.282, "c": 10.16}, "sites": [["Cs", "1a", 0, 0, 0], ["Cs", "2d", "1/3", "2/3", 0.339], ["Pb", "2d", "1/3", "2/3", 0.8248], ["Cd", "1b", 0, 0, 0.5], ["Br", "3e", 0.5, 0, 0], ["Br", "6i", 0.1598, 0.8402, 0.6587]]}}, "values": {"formation_energy_eV_per_atom": -1.467, "energy_above_hull_meV_per_atom": 27, "cohesive_energy_eV_per_atom": 3.01, "band_gap_eV": 2.48, "gap_is_direct": false, "least_direct_gap_eV": 2.78, "density_g_per_cm3": 4.79, "volume_Å3_per_atom": 37.98, "magnetic_order": "none", "formation_energy_with_spin_orbit_eV_per_atom": -1.429, "band_gap_with_spin_orbit_eV": 2.07, "least_direct_gap_with_spin_orbit_eV": 2.35, "dimensions_of_bonding": 3, "is_polar": false, "nearest_neighbours_Å": {"Cd–Br": 2.74, "Pb–Br": 2.93, "Cs–Br": 4.03}, "neighbours": {"Cs1": "12 Br (6 at 4.06 and 6 at 4.07 Å) [CsBr₁₂ cuboctahedron]", "Cs2": "12 Br (3 at 4.03, 6 at 4.07 and 3 at 4.10 Å) [CsBr₁₂ cuboctahedron]", "Pb": "6 Br (3 at 2.93 and 3 at 2.95 Å) [PbBr₆ octahedron]", "Cd": "6 Br at 2.74 Å [CdBr₆ octahedron]", "Br1": "2 Pb at 2.93 Å (180° apart) and 4 Cs (2 at 4.06 and 2 at 4.10 Å)", "Br2": "1 Cd at 2.74 Å, 1 Pb at 2.95 Å (Cd–Br–Pb 179°) and 4 Cs (1 at 4.03 and 3 at 4.07 Å)"}, "lowest_mixture_of_other_formulas": [{"formula": "CsPbBr3", "space_group": "Pnma", "share_of_atoms": 0.667, "formation_energy_eV_per_atom": -1.491, "structure_is_from": "the Materials Project"}, {"formula": "CsCdBr3", "space_group": "P6_3/mmc", "share_of_atoms": 0.333, "formation_energy_eV_per_atom": -1.498, "structure_is_from": "the Materials Project"}], "energy_above_that_mixture_meV_per_atom": 27}, "notes_on_the_results": {"notes": ["Through its 6 Br, Pb shares corners with 3 Pb (Pb–Br–Pb 180°) and 3 Cd. Through its 6 Br, Cd shares corners with 6 Pb. That count leaves out Cs.", "No moments survive from a start with parallel spins.", "The band gap is indirect, from a point near k = (0.3, 0, 0.07) to Γ. At their nearest, the two edges' k-points lie 0.27 Å⁻¹ apart. The least direct gap lies at Γ. Here k is in the reciprocal axes of the conventional cell."], "on_the_method": {"known_error": "On compounds with a large volume per atom in our tests, it missed measured formation enthalpies by 0.06 eV per atom and volumes by 1.7% on average. Its competing phases and elements may have used any of our builds. Put on one zero, their energies agreed within 0.13 meV per atom in nine of ten, but about one magnetic run in fifty ended in another state."}}, "run_times": {"relaxation_and_ground_state": ["The learned potential PET-MAD, first guess at the structure, which DFT may not use (15 atoms): 10 s on 4 vCPUs (Intel Xeon).", "r²SCAN+rVV10 single point, 2 runs (15 atoms, 18 k-points): 8 s and 15 s (spin-polarised) on 4 vCPUs (Intel Xeon).", "r²SCAN+rVV10 relaxation, 2 runs (15 atoms): 8 s (100 k-points, 2 steps) and 14 s (18 k-points, 6 steps) on 16 vCPUs (Intel Xeon).", "r²SCAN+rVV10 single point with band energies, 3 runs (15 atoms, 18 k-points): from 10 s (bands at 57 k-points) to 14 s (bands at 48 k-points) on 16 vCPUs (Intel Xeon), summing to 36 s.", "r²SCAN+rVV10+SOC single point with band energies, 2 runs (15 atoms, 18 k-points): 17 s (bands at 11 k-points) and 17 s (with a search for the band edges over many further k-points) on 16 vCPUs (Intel Xeon).", "Together these used 27 vCPU-minutes."]}}